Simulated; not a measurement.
{"formula": "Na2TiF6", "space_group": "P321", "property": "dielectric response", "method": {"name": "r²SCAN perturbation theory, at 0 K", "program": "dft", "known_error": "In our tests against measurements, in r²SCAN, electronic permittivities under 5, in transition metals' compounds, were typically 10% off (4 crystals), and static ones under 20 were 4% off (85, mostly measured at room temperature)."}, "notes": ["The indices and the reflectance, at normal incidence, hold well below the gap and above the vibrations, and the polarisability is by Clausius and Mossotti's relation. A single permittivity is a mean over directions, and the single index and the reflectance follow from the mean electronic permittivity. The principal indices are listed lowest first, and the birefringence is their spread.", "Tensors have x along a and y in the plane of a and b, and a Born tensor is that of the atom at its site's listed position, with a row for each direction of the field. An element's sites are numbered in the structure's order.", "The listed frequencies are harmonic, at Γ and transverse, with each degenerate set given once. Stability away from Γ wasn't calculated.", "The static permittivity is for a cell that keeps its shape, so it leaves out any part from a piezoelectric strain.", "The remaining notes are on the crystal's structure and ground state.", "The gap of a halide in r²SCAN is typically 25 to 35% too narrow, by our tests."], "values": {"static_permittivity": 5.73, "electronic_permittivity": 2.06, "ionic_permittivity": 3.67, "refractive_index": 1.44, "principal_refractive_indices": [1.428, 1.44, 1.44], "birefringence": 0.012, "reflectance_below_the_gap": 0.032, "electronic_polarisability_Å3_per_formula_unit": 7.68, "static_permittivity_tensor": [[5.69, 0, 0], [0, 5.69, 0], [0, 0, 5.81]], "electronic_permittivity_tensor": [[2.07, 0, 0], [0, 2.07, 0], [0, 0, 2.04]], "born_charges_e": [{"site": "Na1", "mean": 1.14, "tensor": [[1.11, 0, 0], [0, 1.17, 0], [0, -0.08, 1.15]]}, {"site": "Na2", "mean": 1.07, "tensor": [[1.17, 0, 0], [0, 1.1, 0], [0, -0.09, 0.95]]}, {"site": "Ti1", "mean": 4.19, "tensor": [[4.17, 0, 0], [0, 4.17, 0], [0, 0, 4.22]]}, {"site": "Ti2", "mean": 4.16, "tensor": [[4.23, -0.04, 0], [0.04, 4.23, 0], [0, 0, 4.02]]}, {"site": "F1", "mean": -1.07, "tensor": [[-0.66, 0.06, 0.02], [0.07, -1.48, 0.55], [0, 0.59, -1.06]]}, {"site": "F2", "mean": -1.06, "tensor": [[-1.38, -0.3, 0.48], [-0.32, -0.79, 0.26], [0.49, 0.25, -1.02]]}, {"site": "F3", "mean": -1.06, "tensor": [[-0.67, -0.03, -0.08], [-0.06, -1.5, -0.55], [-0.09, -0.57, -1.02]]}], "infrared_active_frequencies_cm-1": [51, 66, 76, 85, 97, 107, 107, 116, 134, 154, 163, 171, 176, 187, 194, 205, 214, 221, 223, 227, 242, 253, 267, 270, 276, 284, 288, 316, 321, 335, 359, 471, 475, 482, 547, 554, 573, 602, 626, 634], "permittivity_that_each_adds": [0.0, 0.01, 0.21, 0.52, 0.17, 0.07, 0.05, 0.03, 0.02, 0.08, 0.03, 0.31, 0.23, 0.0, 0.04, 0.05, 0.0, 0.08, 0.07, 0.03, 0.32, 0.02, 0.1, 0.07, 0.02, 0.05, 0.01, 0.0, 0.07, 0.03, 0.03, 0.0, 0.0, 0.01, 0.31, 0.59, 0.0, 0.0, 0.0, 0.0], "other_optical_frequencies_cm-1": [57, 112, 156, 191, 212, 246, 275, 316, 324, 542, 599, 611], "highest_polar_longitudinal_frequency_cm-1": 679}, "measured": ["Measured: refractive index 1.412 (at 589 nm, least principal value).", "Measured: refractive index 1.419 (hexagonal, at 589 nm, in the basal plane).", "Measured: refractive index 1.412 (hexagonal, at 589 nm, along c)."], "structure": {"cell": {"a": 9.163, "c": 5.076}, "sites": [["Na", "3e", 0.3724, 0, 0], ["Na", "3f", 0.708, 0, 0.5], ["Ti", "1a", 0, 0, 0], ["Ti", "2d", "1/3", "2/3", 0.5001], ["F", "6g", 0.0837, 0.1933, 0.7898], ["F", "6g", 0.1407, 0.5904, 0.7108], ["F", "6g", 0.2252, 0.4728, 0.2897]], "relaxed_in": "r²SCAN", "starting_structure": "a calculated one from the Materials Project"}, "ground_state": {"method": "r²SCAN", "program": "dft", "energy_above_hull_meV_per_atom": 0, "magnetic_order": "none"}, "notes_on_the_results": {"notes": ["Of the 3.67 that the ions add to the mean permittivity, 0.59 comes from the vibration at 554 cm⁻¹ (kinetic energy 56% F and 44% Ti), 0.52 from that at 85 cm⁻¹ (70% F and 26% Na) and 0.32 from that at 242 cm⁻¹ (54% Na and 40% F). The lowest vibration that adds 0.1 or more is at 76 cm⁻¹ (73% F, 15% Ti and 12% Na), and adds 0.21. The polar vibrations' mean frequency, weighted by what each adds and taken over inverse squares, is 141 cm⁻¹.", "The lowest optical vibration's kinetic energy is 79% F and 20% Ti, and the highest one's 54% F and 45% Ti."]}, "run_times": {"this_property": ["r²SCAN DFPT Γ-point phonons, permittivity and Born charges with their ground state (27 atoms, 36 k-points, further k-points of its own for the field's response): 71 s on 16 vCPUs (AMD EPYC)."]}}